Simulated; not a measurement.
{"formula": "C30H26Cu3N4O10", "space_group": "P-1", "property": "magnetic ordering temperature, exchange couplings and magnons", "method": {"name": "r²SCAN+rVV10 fit to collinear orders' energies, with a classical Monte Carlo", "program": "The DFT code and UppASD 6.0.2", "known_error": "Our tests had too few crystals with such spins to give its error."}, "notes": ["These values belong to the calculated collinear order, which may well not be the real one, and another order would have others.", "The couplings are from the energies of collinear orders, with the relaxed crystal held. 13 runs were made, in cells of up to 146 atoms. The k-meshes have 16 to 36 points.", "This fit gave KCuF₃ five times its measured temperature, so with spins on Cu its temperatures may be far too high.", "The model leaves out anisotropy, which can hold a collinear order against a small gain.", "The Curie–Weiss temperature is much rougher than an ordering temperature, and can have the wrong sign where couplings compete.", "A coupling's neighbours are the number of such pairs that an atom of its first site has, on average.", "With the same couplings, quantum spins S would have mean-field and Curie–Weiss temperatures (S + 1)/S times as large as these classical ones.", "An element's sites are numbered as they come in the structure.", "The remaining notes are on the crystal's structure and ground state.", "r²SCAN binds monovalent Cu in oxides too weakly against divalent Cu and the metal, by about 0.1 eV for each Cu atom in our test against measurement. So it makes Cu₂O unstable against CuO and Cu, though the real one is stable.", "Without a U, the gap in r²SCAN+rVV10 of a compound with moments on an open d shell can be several times too narrow.", "r²SCAN+rVV10 can choose the wrong magnetic order, or give one to a crystal that really has none."], "caution": "Some of these results are doubtful; see the notes after them.", "structure": {"cell": {"a": 7.756, "b": 10.124, "c": 10.158, "alpha": 112.21, "beta": 94.37, "gamma": 106.36}, "sites": [["N", "2i", 0.155, 0.1543, 0.1969], ["N", "2i", 0.3031, 0.1283, 0.2542], ["H", "2i", 0.1066, 0.5517, 0.4133], ["H", "2i", 0.0596, 0.8355, 0.3142], ["H", "2i", 0.0715, 0.3195, 0.9176], ["H", "2i", 0.1425, 0.9982, 0.698], ["H", "2i", 0.1658, 0.3739, 0.6088], ["H", "2i", 0.2494, 0.3725, 0.3553], ["H", "2i", 0.2971, 0.3673, 0.8845], ["H", "2i", 0.2646, 0.2298, 0.4613], ["H", "2i", 0.3157, 0.1593, 0.9313], ["H", "2i", 0.2619, 0.3793, 0.0591], ["H", "2i", 0.2797, 0.7235, 0.1817], ["H", "2i", 0.4504, 0.5568, 0.7937], ["H", "2i", 0.4451, 0.2771, 0.6791], ["Cu", "1a", 0, 0, 0], ["Cu", "2i", 0.4024, 0.9902, 0.1224], ["C", "2i", 0.0127, 0.6688, 0.7658], ["C", "2i", 0.0142, 0.5251, 0.6703], ["C", "2i", 0.1394, 0.2872, 0.2641], ["C", "2i", 0.1667, 0.7648, 0.8781], ["C", "2i", 0.1683, 0.4853, 0.6817], ["C", "2i", 0.1777, 0.8293, 0.3727], ["C", "2i", 0.2081, 0.3142, 0.942], ["C", "2i", 0.2047, 0.8855, 0.5218], ["C", "2i", 0.3031, 0.7683, 0.2993], ["C", "2i", 0.3272, 0.7255, 0.8865], ["C", "2i", 0.3267, 0.5862, 0.7871], ["C", "2i", 0.3538, 0.181, 0.3954], ["C", "2i", 0.3611, 0.8857, 0.605], ["C", "2i", 0.455, 0.7662, 0.3762], ["C", "2i", 0.4874, 0.824, 0.5302], ["O", "2i", 0.0861, 0.9446, 0.5942], ["O", "2i", 0.1742, 0.8962, 0.9812], ["O", "2i", 0.1935, 0.1596, 0.8974], ["O", "2i", 0.3774, 0.9461, 0.7447], ["O", "2i", 0.4723, 0.8293, 0.989]], "relaxed_in": "r²SCAN+rVV10", "starting_structure": "a measured one from the Crystallography Open Database"}, "values": {"curie_temperature_K": null, "mean_field_temperature_K": null, "curie_weiss_temperature_K": -87, "model_keeps_the_order": false, "magnon_bandwidth_meV": null, "mean_spins_with_what_they_induce_μB": {"Cu1": 1.0, "Cu2": 1.0}, "chief_couplings": [{"pair": "Cu2–Cu2", "distance_Å": 3.05, "neighbours": 1, "spins": "parallel", "J_meV": -0.25}, {"pair": "Cu2–Cu2", "distance_Å": 6.63, "neighbours": 1, "spins": "parallel", "J_meV": 0.04}, {"pair": "Cu1–Cu2", "distance_Å": 3.31, "neighbours": 2, "spins": "opposed", "J_meV": -16.7}, {"pair": "Cu1–Cu2", "distance_Å": 9.17, "neighbours": 2, "spins": "opposed", "J_meV": 0.02}]}, "ground_state": {"method": "r²SCAN+rVV10", "program": "dft", "energy_above_hull_meV_per_atom": 274, "magnetic_order": "ferrimagnetic", "kind_of_order_is_decided_in_this_method": false}, "notes_on_the_results": {"notes": ["They are fitted to E = −Σ J e·e over pairs of unit vectors, so a positive J favours parallel spins. There are 6 couplings, out to 9.2 Å, which take in those of longer bonds. Of the couplings, 2 are too small to tell from none, and taken as none. The fit misses the energies by 0.01 meV per spin, where those energies span 23 meV per spin.", "All of one atom's couplings add up to: Cu1 +33.4, Cu2 +16.5 meV. In such a sum each counts as positive where it favours this order. In the model, parallel spins lie 22 meV per spin above this order, with the structure held.", "Cooled in UppASD, the model ends in a spiral or canted state, 0.19 meV per spin below this order. That gain is 1.7% of the cooled state's energy. In that state the Cu2–Cu2 pairs at 3.05 Å that are parallel in this order have a mean cosine of −1.00, and the Cu1–Cu2 pairs at 9.17 Å that are opposed in this order have a mean cosine of +0.99.", "In a classical Monte Carlo (UppASD) it is disordered even at a twenty-fifth of the 92 K of mean field, so no ordering temperature or magnons are given. Its couplings of over a twentieth of the strongest join the spins only into small groups. In a ferrimagnet the Curie–Weiss temperature describes only the susceptibility far above the transition, and says little about the transition itself.", "The remaining notes are on the crystal's structure and ground state.", "Its volume ends 6% smaller than in the measured structure from which it began. The calculation leaves out thermal and zero-point expansion.", "The magnetic order is undecided, since the lowest states are too close to rank with confidence."]}, "run_times": {"this_property": ["r²SCAN+rVV10 single point, 13 runs (spin-polarised): from 36 s to 76 s (both of those: 73 atoms, 36 k-points) on 16 vCPUs (AMD EPYC), summing to 12 min.", "UppASD, classical Heisenberg Monte Carlo temperature scan with the model's ground state (3 spins and 6 couplings per cell, supercells of some thousands of spins): 35 s on 16 vCPUs (AMD EPYC).", "Together these used 3.3 vCPU-hours."]}}